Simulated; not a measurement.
{"film": "amorphous Ga–Zn oxide (Ga:Zn = 1:2)", "defect": "one added F", "series": "Added F atoms in amorphous Ga–Zn oxide (Ga:Zn = 1:2), from site to site", "method": "Plane-wave PAW DFT in our DFT code, at the one k-point (¼, ¼, ¼) and at the film's own fixed lattice. r²SCAN found the structures, with the middle of a smooth cutoff at 330 eV in the searches and then at 540 eV. HSE06, DD-PBE0 and HISS are single points at those structures, at 510 eV. DD-PBE0 has 1/ε∞ = 0.302 of exact exchange, by the film's calculated ε∞, and HISS is a double range-separated hybrid. An even number of electrons was relaxed without spin, and then tested for a lower magnetic state in r²SCAN, but not in the hybrids. \"HSE06, relaxed\" is no single point, but has each structure converged again in HSE06. At each charge DFT relaxed starting structures about the site. Where a first round of those gave a form of the wanted sort, with an even number of electrons, a learned potential proposed more. The lowest form of that sort was taken, which needn't be the lowest in the cell. Where hops were searched, it then settled, step by step, into any lower minimum that it reaches with its charge kept, either over less than 0.2 eV or, if that minimum is no hop away, by a way no higher than its lowest hop. The film wasn't annealed about it. Only the ion F⁻ was searched, between the film's atoms or in the place of an O that it pushes out. The first starts lay within about 3.5 Å of the chosen O, and were followed wherever they relaxed to. A formation energy has the Fermi level at the same method's conduction edge, counts F from ½F₂ at rest, and has Kumagai and Oba's correction for a charge's images. The edges are from a 2×2×2 mesh through Γ. Electrons that spread over more than a quarter of the atoms are the band's, and give no value. Atoms' charges and spins, lengths and harmonic wavenumbers are r²SCAN's, the last with all but the defect's own atoms held. A free energy adds the ideal gases, those atoms' modes and an O₂'s spin states, less the chosen O's three modes for each O of the film that those atoms include or replace, and no other change in the film's vibrations or edges. To see whether the glass itself had relaxed, each of r²SCAN's forms was undone and relaxed, which can miss a gain. A form one hop away wasn't, and may include one. It's the end of a hop that was recorded, and others may end lower. In, Ga and Zn count as bonded to O, F or N within 2.65, 2.35 and 2.5 Å, and to Cl within 0.35 more. Two anions are bonded within 2.1 Å, or 2.3 with Cl. A metal's count of O leaves out an added O₂. Its bond to O is broken or made if it passes that length by 0.15 Å on both sides. Coordinates are in Å from the middle of the defect's anions, or from the O that has most of a lone hole, as are a form's distances to the chosen site and to other forms. The film's change leaves out any atom that is added or taken out, with its bonds.", "film's_making": "The film is modelled by 7 cubic, periodic and stoichiometric cells of 156 atoms, with no surface and no hydrogen of their own. A learned potential cooled each from a melt, at 30 K/ps from 1,900 to 700 K, at no pressure. Most compositions were cooled more slowly, but those like this one then tend to crystallise. 1 more of this film's cells was dropped for beginning to crystallise. r²SCAN relaxed the cells to zero pressure, though a cube keeps a shear stress of about 1 GPa, and aged them: it put a vacancy (neutral, and +2) or a proton at each O, or a hydride beside each metal atom, relaxed, undid that and relaxed again, and kept any form that was over 0.04 eV lower with no O–O or metal–metal bond. A wider search can still find lower ones. A sputtered or ALD film isn't made so, and its structure may differ.", "known_errors": "At 30 sites of ten such defects in three compositions, r²SCAN's search was repeated with up to twice the starts and other random shakes. Of their 55 forms, 51 kept their energy within 0.05 eV. The other four differed by 0.3 to 0.5 eV (20 to 35% of r²SCAN's mean gap), two each way, so a search can miss a lower form. In cells four times as large, relaxed again in r²SCAN at the lower cutoff and with no new search, 55 formation energies moved by 0.13 eV, and 39 levels by 0.12 (root mean squares; both about 9% of that gap). Those of charged added O, of two holes and of two trapped electrons moved by up to 0.5. At the same structures, 16 r²SCAN levels differed in VASP by 0.04 eV, and 47 formation energies by 0.08 (root mean squares; 3 and 6% of that gap).", "lab_check": "No energy or level of this defect in an amorphous film was compared with a measurement, so those and their trends with composition are unchecked. In crystals, the enthalpies of making ZnF₂ and GaF₃ from their metals' oxides and F₂, with O₂ given off, were compared with measured ones, at 298 K and with r²SCAN's harmonic modes. HSE06's were 2.5% off (0.05 eV for each F; a root mean square), within our bar of 0.2 eV, r²SCAN's and DD-PBE0's 3%, and HISS's 6%. HSE06's gap of amorphous InGaZnO₄ is 21% under measured ones, and DD-PBE0's and HISS's are 8 to 9% over.", "cell": {"atoms": "Ga24 Zn48 O84", "side_Å": 12.62, "film's_density_g/cm³": 5.14}, "site": "cell 7, site 122, an O that was chosen at random, apart from its cell's others", "cell's_gap_eV": {"r²SCAN": 1.58, "HSE06": 2.79, "DD-PBE0": 4.0, "HISS": 3.7, "HSE06, relaxed": 2.82}, "calculated_static_permittivity_in_the_correction": 10.6, "charges": [{"charge": "−1", "starting_structures": "45", "it_is": "a fluoride ion", "its_anions": [{"atom": "F", "its_metals_(and_how_many_O_each_has)": "Zn at 2.05 Å (3 O), Zn at 2.05 Å (3 O), Zn at 2.09 Å (3 O), Zn at 2.44 Å (4 O)", "Bader_charge_e": -0.8}], "from_the_chosen_site_Å": 4.67, "film's_change": {"furthest_move": "Zn by 1.00 Å", "move_over_0.5_Å": "1 Zn and 1 O", "bonds_broken": "2 Zn–O"}, "atoms_within_3.5_Å_xyz": "F 0.00 0.00 0.00; Zn -0.21 -1.68 -1.16; Zn 0.83 1.64 -0.91; Zn -1.28 0.14 1.64; Zn 1.95 -0.16 1.46; O 1.77 -1.89 0.57; O 0.31 -0.25 2.67; O -1.83 -0.76 -1.84; O 0.54 0.87 -2.65; O 2.54 1.34 0.20; O 0.23 2.93 0.41; O -2.53 -1.22 1.10; O -2.22 1.78 1.39; Zn -3.20 -0.43 -0.56; Ga -1.24 0.38 -3.11; O 1.13 -2.06 -2.51", "its_own_atoms'_wavenumbers_cm⁻¹": [345, 327, 236], "formation_energy_eV": {"r²SCAN": -3.44, "HSE06": -3.52, "DD-PBE0": -4.14, "HISS": -4.25, "HSE06, relaxed": -3.52}, "of_which_the_images'_correction_in_r²SCAN_eV": 0.12, "to_add_for_a_free_energy_eV": {"against": "1 bar of F₂", "100 °C": 0.33}}], "note_on_the_runs": "A run of rough relaxations has up to four, with the time of all and the steps of the longest.", "run_times": ["rough r²SCAN relaxations of a search, in our DFT code, 13 runs (156 to 157 atoms): 131 to 2,210 s each on 4 vCPUs (AMD EPYC, Intel Xeon).", "relaxations with a learned potential, and not DFT (157 atoms): 5 s on one shared H100.", "r²SCAN relaxation and single point, in our DFT code (157 atoms): 531 s on 8 vCPUs (Intel Xeon).", "single points in HSE06, DD-PBE0, HISS, with the search for lower states, in our DFT code (157 atoms): 43 s on one H100.", "HSE06 relaxation and single point, in our DFT code (157 atoms): 20 s on one H100.", "r²SCAN force constants by finite differences, in our DFT code, 2 runs (156 to 157 atoms): 135 to 190 s each on 8 vCPUs (AMD EPYC).", "the molecule F₂ in each method, with its modes, in our DFT code (2 atoms): 195 s on 8 vCPUs (AMD EPYC).", "rough r²SCAN relaxations of a search, in our DFT code (156 atoms): 7 s on one H200.", "r²SCAN relaxation and single point, in our DFT code (156 atoms): 10 s on one H200.", "single points in HSE06, DD-PBE0, HISS, with the search for lower states, in our DFT code (156 atoms): 34 s on one H200.", "HSE06 relaxation and single point, in our DFT code (156 atoms): 20 s on one H200.", "single points in r²SCAN, HSE06, DD-PBE0, HISS, with the search for lower states, in our DFT code (156 atoms): 102 s on one H200.", "single points in HSE06, with the search for lower states, in our DFT code (156 atoms): 30 s on one H200."]}